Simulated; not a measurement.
{"film": "amorphous In–Ga–Zn oxide (In:Ga:Zn = 1:3:6)", "defect": "an oxygen vacancy", "method": "Plane-wave PAW DFT in VASP 6.6.1, with the potentials In_d, Ga_d_GW, Zn, O and H, at 450 eV, in a periodic amorphous cell of about 72 metal atoms, made self-consistent at the one k-point (¼, ¼, ¼). Each run begins with a rough one in PBEsol, which in a charged cell gives a BRMIX warning, as it starts from neutral atoms. Every run is a single point at a structure that r²SCAN relaxed in our DFT code, in a cell that a learned potential had quenched. A defect's structure is a minimum from a search about one site. It needn't be the lowest there, nor its charge the stable one. The cell has one defect for about 100 O, and a uniform background cancels any charge. Its O are matched to the perfect film's by the least movement, which also names any vacant site, and a distance from the defect is from the nearest of that site and its H. r²SCAN and LAK are meta-GGAs, and HSE06 is a screened hybrid. A quadrupole coupling, as NMR sees it, is C_Q = eQV_zz/h, where V_zz is the largest principal value in size of the electric field gradient at the nucleus, with the atoms at rest and no spin. η is that tensor's asymmetry, from 0 to 1, and near 1 the sign of C_Q means little. Q is 2.85783 for ²H, −25.58 for ¹⁷O, 772 for ¹¹⁵In, 107 for ⁷¹Ga and 122 for ⁶⁷Zn, in mb (Pyykkö, Mol. Phys. 116, 1328, 2018), the last good to 8%. The cores are frozen, so their polarisation is left out. The atoms described are any H, any hydroxyl's O, the nearest metal to any H on metal and, where electrons are trapped, the nearby metal or pair of metals whose spheres gain most s electrons in r²SCAN. Beside an H, those must also match the metals that hold the electrons in our DFT code. If that leaves no O or no metal, the most changed one is added, which is that within 4 Å whose 1s level the defect moves most, up or down. In, Ga and Zn count as bonded to O within 2.65, 2.35 and 2.5 Å, and to H within 2.45, 2.2 and 2.25, and H to O within 1.3.", "film's_making": "The film is modelled by 8 cubic, periodic and stoichiometric cells of 154 atoms, with no surface and no hydrogen of their own. A learned potential cooled each from a melt, at 10 K/ps from 1,900 to 700 K, at no pressure. r²SCAN relaxed the cells to zero pressure, though a cube keeps a shear stress of about 1 GPa, and aged them: it put a vacancy (neutral, and +2) or a proton at each O, or a hydride beside each metal atom, relaxed, undid that and relaxed again, and kept any form that was over 0.04 eV lower with no O–O or metal–metal bond. A wider search can still find lower ones. A sputtered or ALD film isn't made so, and its structure may differ.", "known_errors": "Against PySCF's r²SCAN with all electrons in 11 small molecules, the gradients at In, Ga and Zn were on average 10 to 12% too small with the usual potentials, and 2 to 4% with semicore ones, which free the next s and p shells. With either they were about 4% too small at O, and 3% too large at H. In four cells of amorphous InGaZnO₄, semicore potentials raised In's by 10%, Ga's by 9% and Zn's by 4%. No value here is corrected for that. In five defects' cells with the usual potentials, a cutoff of 600 eV or four k-points moved an element's in r²SCAN by under 1% on average. No larger cell was tried, and no second code has repeated a film.", "lab_check": "Against seven measured couplings of Zn, Ga and O in crystalline oxides and hydroxides, r²SCAN's median miss was 20%, which misses our bar of 15%, LAK's 20% and HSE06's 18%. r²SCAN's were 20 to 26% too small at three Ga, 43% at the one Zn, and up to 17% too large at three O. With semicore potentials, which we tried afterwards, its median miss was 18%. We found none at In or H, or in a film.", "series": "Quadrupole couplings: oxygen vacancies in amorphous In–Ga–Zn oxide (In:Ga:Zn = 1:3:6)", "cell": {"name": "cell 4, site 70", "atoms_with_no_defect": "In7 Ga21 Zn42 O84", "side_Å": 12.47, "film's_density_g/cm³": 5.44}, "charge": "+2", "metals_about_the_vacant_site_in_the_perfect_film": "GaZn2", "atoms_within_4_Å_of_the_defect_or_described_below,_by_their_numbers_in_this_cell,_xyz_in_Å": "the vacant site: 0.00 0.00 0.00; Zn 61: -0.20 1.80 -0.48; O 148: -1.12 1.18 1.18; Ga 22: -0.19 0.02 2.37; Zn 68: -0.49 -2.11 -1.21; O 152: 0.98 1.09 -2.03; O 78: -1.84 -1.87 -0.02; Ga 15: 2.21 -0.29 -1.67; O 139: 1.31 -1.91 -1.72; O 141: -0.67 -1.70 2.44; O 108: 1.48 0.97 2.56; O 150: 3.11 0.24 -0.13; O 87: 1.40 2.85 0.14; O 140: -1.25 -1.21 -2.92; Zn 39: -3.07 1.67 0.67; Zn 66: -3.33 -1.26 -1.00; Ga 10: 1.72 2.74 1.95; O 84: -1.12 3.51 -1.06; O 110: 2.62 -2.02 1.96; Zn 30: -1.90 -2.98 1.54; Zn 53: 2.20 2.78 -1.81", "about_this_form": ["A wider search in r²SCAN has since found a lower form at this site and charge."], "nuclei": [{"nucleus": "¹⁷O of atom 78", "is": "the most changed O within 4 Å", "neighbours_(and_how_many_O_each_metal_has)": "Zn at 1.82 Å (4 O), Zn at 1.89 Å (4 O), Zn at 1.91 Å (4 O)", "from_the_defect_Å": 2.63, "in_the_perfect_film": "Ga at 1.91 Å (4 O), Zn at 1.93 Å (4 O), Zn at 2.01 Å (4 O), Zn at 2.11 Å (4 O)", "moved_from_there_Å": 0.58, "in_the_perfect_film_in_r²SCAN": {"C_Q_MHz": -2.79, "η": 0.75}, "C_Q_MHz": {"r²SCAN": 4.61, "LAK": 4.39, "HSE06": 4.76}, "η": {"r²SCAN": 0.12, "LAK": 0.13, "HSE06": 0.1}}, {"nucleus": "⁷¹Ga of atom 22", "is": "the most changed metal within 4 Å", "neighbours": "O at 1.78, 1.90, 1.93 and 1.97 Å; nearest metal Ga at 2.84 Å", "from_the_defect_Å": 2.37, "in_the_perfect_film": "O at 1.79, 1.82, 1.90 and 1.91 Å; nearest metal Zn at 3.13 Å", "moved_from_there_Å": 0.55, "in_the_perfect_film_in_r²SCAN": {"C_Q_MHz": -18.1, "η": 0.21}, "C_Q_MHz": {"r²SCAN": 29.5, "LAK": 29.6, "HSE06": 30.8}, "η": {"r²SCAN": 0.97, "LAK": 0.97, "HSE06": 0.98}}], "other_atoms_within_4_Å": {"columns": "the atom (and its neighbours), its distance from the defect in Å, C_Q in MHz in the perfect film in r²SCAN, the same here in r²SCAN, LAK and HSE06, and η here in r²SCAN", "rows": ["Zn 61 (4 O) 1.87 -29.8 -10.7 -10.9 -11.2 0.48", "O 148 (GaZn3) 2.01 3.01 4.71 4.54 4.85 0.64", "Zn 68 (4 O) 2.48 19.9 -40.9 -40.9 -43.3 0.37", "O 152 (Ga2Zn2) 2.51 2.53 2.37 2.25 2.45 0.56", "Ga 15 (4 O) 2.78 -8.4 10.7 10.7 11.1 0.23", "O 139 (InGaZn2) 2.89 3.56 4.57 4.29 4.76 0.27", "O 141 (GaZn2) 3.05 -4.59 -5.87 -5.57 -6.07 0.61", "O 108 (Ga3) 3.11 5.76 5.29 5.02 5.39 0.52", "O 150 (Ga2Zn) 3.12 5.00 4.86 4.59 4.96 0.16", "O 87 (GaZn3) 3.18 -3.45 -2.78 -2.55 -2.94 0.22", "O 140 (Zn4) 3.40 -2.45 -2.67 -2.54 -2.76 0.37", "Zn 39 (4 O) 3.56 36.7 28.0 28.4 28.2 0.19", "Zn 66 (4 O) 3.70 35.9 32.7 33.3 33.0 0.64", "Ga 10 (4 O) 3.78 17.6 16.5 16.5 17.1 0.55", "O 84 (Zn4) 3.83 -2.21 -2.38 -2.27 -2.44 0.97", "O 110 (GaZn2) 3.84 4.96 4.54 4.24 4.68 0.73", "Zn 30 (4 O) 3.85 12.7 19.4 19.7 20.0 0.34", "Zn 53 (4 O) 3.98 21.1 21.2 21.6 -22.0 0.99"]}, "run_times": ["r²SCAN ground state, with core levels and field gradients, in VASP, 2 runs (153 to 154 atoms): 477 to 622 s each on 16 vCPUs (AMD EPYC, Intel Xeon).", "LAK ground state, with core levels and field gradients, in VASP (153 atoms): 399 s on 16 vCPUs (AMD EPYC).", "HSE06 ground state, with core levels and field gradients, in VASP (153 atoms): 2,315 s on 16 vCPUs (Intel Xeon)."]}